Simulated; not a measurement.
{"formula": "ZnAlAsSe", "space_group": "R3m", "property": "vacancy", "of": {"defect": "Al vacancy", "charge": 0}, "method": {"name": "r²SCAN supercell, relaxed in a fixed cell", "program": "dft", "known_error": "In 25 pure metals the vacancy's energy was 0.3 eV from the measured one on average and up to 1.1 eV off, and five vacancies other than O's in compounds with a gap were 0.2 to 1.1 eV too low; no alloy or metallic compound was checked, and of magnetic compounds only two oxides, whose O vacancies were 0.3 and 0.9 eV too high."}, "notes": ["It is in a supercell of 64 atoms that repeats every 11.3 Å.", "In the compound the chemical potential of Al is at most its element's, and wherever it is lower, the vacancy costs less by as much.", "Only the neutral defect was calculated, though in a crystal with a gap a charged one may cost less.", "The remaining notes are on the crystal's structure and ground state.", "The gap in r²SCAN is typically 20 to 30% too narrow, by our tests."], "structure": {"cell": {"a": 4.011, "c": 19.629}, "sites": [["Zn", "3a", 0, 0, 0], ["Al", "3a", 0, 0, 0.496], ["As", "3a", 0, 0, 0.1234], ["Se", "3a", 0, 0, 0.6205]], "relaxed_in": "r²SCAN", "starting_structure": "a calculated one, made by putting other elements into a structure from the Materials Project or the Crystallography Open Database and relaxing it with the learned potential PET-OMat"}, "values": {"formation_energy_with_its_atom_put_in_its_element_eV": 4.53, "the_same_with_no_atom_moved_eV": 4.75, "element_as": "fcc Al (space group Fm-3m)", "change_of_net_moment_muB": 1.0}, "ground_state": {"method": "r²SCAN", "program": "dft", "energy_above_hull_meV_per_atom": 1, "magnetic_order": "none"}, "notes_on_the_results": {"notes": ["Relaxing moves the nearest atoms: 3 As by 0.11 Å outwards; 1 Se by 0.26 Å inwards.", "Some of its spins oppose each other, with up to 0.3 μB on one atom. The crystal's gap in r²SCAN is 2.00 eV, and the vacancy leaves 3.0 empty states in it, about 0.8 eV above the valence band (from 0.5 to 1.1 eV in this cell).", "A learned potential (PET-OMat) gave DFT its first guess, and found no other low minimum by pushing the atoms around this vacancy. Four further starting structures for DFT had a new bond between two of the vacancy's anions, or one anion moved into the empty site. Those gave no clearly lower form. The potential also relaxed nearby atoms of other elements into the empty site. Only its lowest result was a further starting structure for DFT, with one Zn moved in from 3.9 Å away. That gave no clearly lower form. No run began with a new bond between the anions around the site that the Zn left, which might lower the form with the moved Zn. Also relaxed: the same site from a starting structure with another element's atom in the empty site, 0.09 eV higher (its largest move is Zn's 3.96 Å and its shortest new contact is As–Zn at 2.44 Å); the same site from a starting structure with bonded anions, 0.59 eV higher (its largest move is Se's 1.04 Å, its shortest new contact is As–Se at 2.57 Å and its highest filled level lies about 0.3 eV above the valence band); the same site from a starting structure with an anion in the empty site, 1.03 eV higher (its largest move is As's 2.11 Å, its shortest new contact is As–As at 2.47 Å and its highest filled level lies about 0.7 eV above the valence band)."]}, "run_times": {"this_property": ["The learned potential PET-OMat, relaxations of a supercell with a vacancy (63 atoms, 1 defect position): 37 s on 16 vCPUs (AMD EPYC).", "r²SCAN relaxation in a fixed cell, 10 runs (63 atoms, 4 k-points): from 24 s (spin-polarised, 4 steps) to 61 s (spin-polarised, 5 steps) on 16 vCPUs (AMD EPYC), summing to 6.4 min.", "r²SCAN single point, 10 runs (63 atoms, 4 k-points, spin-polarised): 22 to 42 s each on 16 vCPUs (AMD EPYC), summing to 5.0 min.", "r²SCAN single point, 2 runs (4 atoms): 8 s (432 k-points) and 14 s (64 k-points) on 4 vCPUs (AMD EPYC).", "r²SCAN single point, 11 runs (63 atoms, spin-polarised): from 91 s (4 k-points) to 21 min (3×3×3 k-mesh) on 4 vCPUs (Intel Xeon), summing to 63 min.", "r²SCAN relaxation in a fixed cell, 5 runs (4 k-points): from 97 s (64 atoms, 5 steps) to 9.0 min (63 atoms, spin-polarised, 5 steps) on 4 vCPUs (Intel Xeon), summing to 23 min.", "r²SCAN relaxation in a fixed cell (63 atoms, 4 k-points, spin-polarised, 6 steps): 3.1 min on 16 vCPUs (Intel Xeon).", "Together these used 9.8 vCPU-hours.", "Its runs, timed or not, include those on the perfect crystal, but not any shared ones behind its element's energy.", "Besides those, the learned potential PET-OMat, relaxations with an atom of another element moved into the empty site: 6 min on 16 vCPUs (AMD EPYC), for 64 vacancies at once."]}}